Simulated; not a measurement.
{"formula": "Ce3GaBr3", "space_group": "Pm-3m", "property": "orbital make-up of the electronic states", "method": {"name": "r²SCAN+rVV10, with Löwdin's projections of the states", "program": "our DFT code", "known_error": "In our tests on 61 crystals, our DFT code and VASP agreed within 0.05 eV on a centre and 1 point on a share nine times in ten, but another choice of orbitals often changes a share by 10 to 60% of itself, and typically moves a centre by 0.1 eV, or by 0.3 for an early metal's d and 0.7 for a metal's p."}, "notes": ["Our DFT code projects the states on free atoms' orbitals, made orthogonal by Löwdin's method, and our own script averages over energy, so counts and shares are approximate.", "A shell's centre is the mean energy of the middle 80% of its filled states, over all its element's atoms, and its marks are the means around their 10% and 90% points. Its count includes its share of the bonds, so a formally empty shell has one too.", "Energies are from the Fermi level, and states are counted down to −12 eV, or −17 for Ce 5d, Ga 4s, Ga 4p and Br 4p. A shell may have gaps between its marks, so its centre is a mean and needn't be a level. Weight in a distant band can pull a mark far out, and the centre too.", "Densities of states are of both spins, and are converged to about 5%, except beside narrow peaks and in dips. Those at the Fermi level are averaged over about 0.1 eV, so beside a steep edge they take in its tail.", "The rest of the states lies in shells that aren't named, such as most elements' outer s, or in no orbital, as between the atoms. Most metals' empty p shells aren't projected on, so their neighbours' counts and shares take in part of that weight.", "The d shell of Ce is wide enough to take in part of the neighbours' states, so its weight in the filled states and at the Fermi level can be too high.", "These states are calculated without spin–orbit coupling, which would split Br 4p and Ce 4f.", "The remaining notes are on the crystal's structure and ground state.", "r²SCAN leaves the 4f electron of trivalent Ce at the Fermi level, which can make an insulator a metal. A partly filled 4f shell has several states in r²SCAN, and a calculation can end in one that is up to 0.1 eV per atom above the lowest.", "Without a U, r²SCAN+rVV10 can turn an insulating oxide or halide with moments into a metal.", "r²SCAN+rVV10 can give a metal moments that are too large, or that the real one lacks, and can choose the wrong order."], "caution": "The crystal's structure or ground state is in some doubt; see the notes after the results.", "values": {"filled_shells": {"Ce 5d": {"electrons_per_atom": 1.9, "centre_eV": -2.71, "lower_mark_eV": -6.4, "upper_mark_eV": -0.5}, "Ce 4f": {"electrons_per_atom": 1.2, "centre_eV": -0.71, "lower_mark_eV": -1.6, "upper_mark_eV": -0.5}, "Ga 4s": {"electrons_per_atom": 1.2, "centre_eV": -5.77, "lower_mark_eV": -6.6, "upper_mark_eV": -4.7}, "Ga 4p": {"electrons_per_atom": 2.2, "centre_eV": -1.29, "lower_mark_eV": -1.9, "upper_mark_eV": -0.7}, "Br 4p": {"electrons_per_atom": 5.2, "centre_eV": -5.92, "lower_mark_eV": -6.6, "upper_mark_eV": -5.2}}, "states_at_the_fermi_level_per_eV_per_atom": 0.54, "mean_states_per_eV_per_atom_in_ranges_from_the_fermi_level": {"−1.5 to 0 eV": 0.79, "−0.3 to 0 eV": 0.32, "0 to 0.3 eV": 2.09, "0 to 1.5 eV": 3.46}, "shares_at_the_fermi_level_percent": {"Ce 4f": 53, "Ce 5d": 35, "Ga 4p": 8, "Br 4p": 1, "the rest": 3}, "states_at_the_fermi_level_per_eV_per_atom_of_its_element": {"Ce 5d": 0.44, "Ce 4f": 0.66, "Ga 4s": 0.005, "Ga 4p": 0.32, "Br 4p": 0.008}}, "structure": {"cell": {"a": 6.044}, "sites": [["Ce", "3c", 0, 0.5, 0.5], ["Ga", "1b", 0.5, 0.5, 0.5], ["Br", "3d", 0.5, 0, 0]], "relaxed_in": "r²SCAN+rVV10", "starting_structure": "a measured one from the Crystallography Open Database"}, "ground_state": {"method": "r²SCAN+rVV10", "program": "our DFT code", "energy_above_hull_meV_per_atom": 0, "magnetic_order": "antiferromagnetic", "kind_of_order_is_decided_in_this_method": false}, "notes_on_the_results": {"notes": ["Within 1.5 eV of the Fermi level the density of states, per eV and atom and averaged over about 0.1 eV, is highest (7.89) at +1.25 eV. It stays above half of that from +1.02 to +1.48 eV. Within 1.5 eV of the Fermi level it is lowest (0.19) at −0.45 eV.", "The remaining notes are on the crystal's structure and ground state.", "The magnetic order is undecided, since the lowest states are too close to rank with confidence."]}, "run_times": {"this_property": ["Our DFT code, r²SCAN+rVV10 single point with density of states, with its SCF unconverged (14 atoms, 6×6×6 k-mesh, 11×11×11 k-mesh for the density of states, spin-polarised): 10 min on 16 vCPUs (AMD EPYC).", "Our DFT code, r²SCAN+rVV10 single point with density of states (14 atoms, 6×6×6 k-mesh, 11×11×11 k-mesh for the density of states, spin-polarised): 93 min on 32 vCPUs (AMD EPYC).", "Together these used 53 vCPU-hours."]}}